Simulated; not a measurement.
{"formula": "KTl2TcBr8", "space_group": "P2/m", "property": "magnetic ground state among collinear orders", "method": {"name": "r²SCAN+rVV10", "program": "dft", "known_error": "On oxides and halides that come out as metals without a U in our tests, it told rightly whether a magnet has a net moment or is an antiferromagnet in 25 of 44, and gave moments to 32 of 38 that have no magnetic order. Its competing phases and elements may have used any of our builds. Put on one zero, their energies agreed within 0.13 meV per atom in nine of ten, but about one magnetic run in fifty ended in another state."}, "notes": ["The moments are spins alone, and a site's is that within a sphere whose radius is about 0.4 of its atom's shortest bond. That holds only a third to three quarters of a 4d or 5d ion's spin.", "A label such as Br1 counts that element's sites, in the structure's order.", "The values with spin–orbit coupling rest on a further run, with no atom moved and the spins started along c. All the others leave it out.", "The polarisation is averaged over about 0.1 eV.", "Without a U, r²SCAN+rVV10 can turn an insulating oxide or halide with moments into a metal.", "r²SCAN+rVV10 can give a metal moments that are too large, or that the real one lacks, and can choose the wrong order."], "caution": "Some of these results are doubtful; see the notes after them.", "structure": {"cell": {"a": 6.213, "b": 9.203, "c": 7.407, "beta": 112.59}, "sites": [["K", "1a", 0, 0, 0], ["Tl", "2k", 0, 0.2452, 0.5], ["Tc", "1b", 0, 0.5, 0], ["Br", "2m", 0.3047, 0, 0.7163], ["Br", "2n", 0.2398, 0.5, 0.7973], ["Br", "4o", 0.2594, 0.3064, 0.2178]], "relaxed_in": "r²SCAN+rVV10", "starting_structure": "a calculated one from the Alexandria database"}, "values": {"magnetic_order": "ferromagnetic", "kind_of_order_is_decided_in_this_method": true, "net_moment_μB_per_formula_unit": 2.03, "magnetisation_T": 0.061, "site_moments_μB": {"Tl": -0.06, "Tc": 1.93, "Br1": -0.11}, "spin_polarisation_at_fermi_level_percent": 77, "with_spin_orbit": {"sizes_of_spin_moments_μB": {"Tc": 1.92}, "net_spin_moment_μB_per_formula_unit": 2.05}, "without_it_on_the_same_k_points": {"sizes_of_spin_moments_μB": {"Tc": 1.93}, "net_spin_moment_μB_per_formula_unit": 2.05}, "list_of_orders": [{"order": "parallel spins", "energy_meV_per_magnetic_atom": 0}, {"order": "spins opposed in half of the Tc–Tc pairs at 6.21 Å, none at 7.41 Å and none at 9.20 Å", "energy_meV_per_magnetic_atom": 6.4}, {"order": "spins opposed in all of the Tc–Tc pairs at 6.21 Å, none at 7.41 Å and none at 9.20 Å", "energy_meV_per_magnetic_atom": 13.2}, {"order": "spins opposed in none of the Tc–Tc pairs at 6.21 Å, none at 7.41 Å and all at 9.20 Å", "energy_meV_per_magnetic_atom": 29}]}, "ground_state": {"method": "r²SCAN+rVV10", "program": "dft", "energy_above_hull_meV_per_atom": 100}, "notes_on_the_results": {"notes": ["By their coarse meshes of k-points, the list's energies can be several meV off.", "The crystal's strongest bonds, judged by their lengths, formed layers before its relaxation, and now form a three-dimensional network.", "This is the lowest state found from 14 collinear starts. The list's distances and energies, per Tc, are from rougher runs with fewer k-points, on the structure relaxed from parallel spins. With the two compared states relaxed and with the full k-points, the best other state of short period (spins opposed in all of the pairs at 6.21 Å, none at 7.41 Å and none at 9.20 Å) lies 8.1 meV per Tc higher. An order that turns over less often, as with two layers up and two down, or unevenly, as with one spin in four, lies closer to parallel spins, at +6.9 meV per Tc with the full k-points, but isn't counted as the best other state. The list leaves out further states, from +36 up.", "It isn't a half-metal: the minority spin has a gap of 0.58 eV, but the Fermi level lies 0.06 eV below it."]}}